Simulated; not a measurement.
{"formula": "Ca4PdAg", "space_group": "P4/mcc", "property": "relaxed structure and formation energy", "method": {"name": "r²SCAN", "program": "dft", "known_error": "On alloys and other crystals with few anions or none in our tests, it missed measured formation enthalpies by 0.05 eV per atom and volumes by 1.5% on average. Its competing phases and elements may have used any of our builds. Put on one zero, their energies agreed within 0.13 meV per atom in nine of ten, but about one magnetic run in fifty ended in another state."}, "notes": ["A learned potential took the relaxation's first steps, and DFT finished it. No distortion of lower symmetry was looked for, except any that an order of spins or orbitals brings, so the crystal may be unstable against one.", "The hull is built from a list of measured and predicted phases of these elements, in the same method. Most of those were relaxed by a learned potential and then loosely by DFT, which in a few left the potential's cell as it was.", "In our tests the cohesive energies of 22 transition metals missed by 0.4 eV per atom on average, and a compound carries its elements' errors in proportion.", "The states at the Fermi level are averaged over about 0.1 eV.", "The formation energy is relative to fcc Ca, fcc Pd (ferromagnetic in r²SCAN, unlike the real metal; the moments lower that metal by about 10 meV per Pd atom) and fcc Ag.", "Our list of phases has no other structure of this formula, so none was compared."], "values": {"formation_energy_eV_per_atom": -0.362, "energy_above_hull_meV_per_atom": 33, "cohesive_energy_eV_per_atom": 2.91, "band_gap_eV": 0.0, "states_at_fermi_level_per_eV_per_atom": 0.63, "unenhanced_sommerfeld_coefficient_mJ_per_K2_per_mol_of_atoms": 1.48, "density_g_per_cm3": 3.53, "volume_Å3_per_atom": 29.36, "magnetic_order": "none", "dimensions_of_bonding": 3, "is_polar": false, "nearest_neighbours_Å": {"Ca–Pd": 3.07, "Ca–Ag": 3.23}, "neighbours": {"Ca": "2 Pd at 3.07 Å, 2 Ag at 3.23 Å and 7 Ca at 3.61 to 3.92 Å", "Pd": "8 Ca at 3.07 Å and 2 Pd at 3.31 Å", "Ag": "8 Ca at 3.23 Å and 2 Ag at 3.31 Å"}, "lowest_mixture_of_other_formulas": [{"formula": "Ca5Pd2", "space_group": "C2/c", "share_of_atoms": 0.467, "formation_energy_eV_per_atom": -0.484, "structure_is_from": "the Materials Project"}, {"formula": "Ca5Ag3", "space_group": "I4/mcm", "share_of_atoms": 0.4, "formation_energy_eV_per_atom": -0.257, "structure_is_from": "the Materials Project"}, {"formula": "Ca5Pd2Ag", "space_group": "I4/mcm", "share_of_atoms": 0.133, "formation_energy_eV_per_atom": -0.491, "structure_is_from": "Alexandria"}], "energy_above_that_mixture_meV_per_atom": 33}, "structure": {"cell": {"a": 7.299, "c": 6.613}, "sites": [["Ca", "8m", 0.1709, 0.3103, 0], ["Pd", "2a", 0, 0, 0.25], ["Ag", "2c", 0.5, 0.5, 0.25]], "relaxed_in": "r²SCAN", "before_relaxation": {"source": "a calculated one from the Alexandria database", "space_group": "P4/mcc", "cell": {"a": 7.436, "c": 6.366}, "sites": [["Ca", "8m", 0.1656, 0.3162, 0], ["Pd", "2a", 0, 0, 0.25], ["Ag", "2c", 0.5, 0.5, 0.25]]}}, "notes_on_the_results": {"notes": ["No lower state came from starting with parallel or opposed spins."]}, "run_times": {"relaxation_and_ground_state": ["The learned potential PET-MAD, first guess at the structure, which DFT may not use (12 atoms): 29 s on 4 vCPUs (AMD EPYC).", "r²SCAN single point, 8 runs (12 atoms): from 13 s (96 k-points, light settings) to 89 s (96 k-points, spin-polarised, light settings) on 4 vCPUs (AMD EPYC), summing to 3.6 min.", "r²SCAN single point, 4 runs (24 atoms, spin-polarised, light settings): from 23 s (75 k-points) to 54 s (48 k-points) on 16 vCPUs (AMD EPYC), summing to 2.7 min.", "r²SCAN relaxation, 2 runs (12 atoms, 6 steps): 13 s (108 k-points) and 16 s (250 k-points) on 16 vCPUs (AMD EPYC).", "r²SCAN single point with band energies (12 atoms, 128 k-points, bands at 88 k-points): 16 s on 16 vCPUs (AMD EPYC).", "Together these used 72 vCPU-minutes."]}}